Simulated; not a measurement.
{"formula": "Sr2Ge2Si", "space_group": "C2/m", "property": "orbital make-up of the electronic states", "method": {"name": "r²SCAN, with Löwdin's projections of the states", "program": "our DFT code", "known_error": "In our tests on 61 crystals, our DFT code and VASP agreed within 0.05 eV on a centre and 1 point on a share nine times in ten, but another choice of orbitals often changes a share by 10 to 60% of itself, and typically moves a centre by 0.1 eV, or by 0.3 for an early metal's d and 0.7 for a metal's p."}, "notes": ["Our DFT code projects the states on free atoms' orbitals, made orthogonal by Löwdin's method, and our own script averages over energy, so counts and shares are approximate.", "A shell's centre is the mean energy of the middle 80% of its filled states, over all its element's atoms, and its marks are the means around their 10% and 90% points. Its count includes its share of the bonds, so a formally empty shell has one too.", "Energies are from the Fermi level, and states are counted down to −17 eV. A shell may have gaps between its marks, so its centre is a mean and needn't be a level. Weight in a distant band can pull a mark far out, and the centre too.", "Densities of states are of both spins, and are converged to about 5%, except beside narrow peaks and in dips. Those at the Fermi level are averaged over about 0.1 eV, so beside a steep edge they take in its tail.", "The rest of the states lies in shells that aren't named, such as most elements' outer s, or in no orbital, as between the atoms. Most metals' empty p shells aren't projected on, so their neighbours' counts and shares take in part of that weight.", "The empty d shell of Sr is projected on for the shares, and not for the counts.", "The d shell of Sr is wide enough to take in part of the neighbours' states, so its weight at the Fermi level can be too high."], "values": {"filled_shells": {"Ge 4s": {"electrons_per_atom": 1.5, "centre_eV": -8.44, "lower_mark_eV": -10.7, "upper_mark_eV": -3.8}, "Ge 4p": {"electrons_per_atom": 3.3, "centre_eV": -2.54, "lower_mark_eV": -6.4, "upper_mark_eV": -0.7}, "Si 3p": {"electrons_per_atom": 3.2, "centre_eV": -2.92, "lower_mark_eV": -7.8, "upper_mark_eV": -0.7}}, "states_at_the_fermi_level_per_eV_per_atom": 0.29, "mean_states_per_eV_per_atom_in_ranges_from_the_fermi_level": {"−1.5 to 0 eV": 0.46, "−0.3 to 0 eV": 0.33, "0 to 0.3 eV": 0.21, "0 to 1.5 eV": 0.36}, "shares_at_the_fermi_level_percent": {"Ge 4p": 38, "Sr 4d": 32, "Si 3p": 18, "Ge 4s": 4, "the rest": 9}, "states_at_the_fermi_level_per_eV_per_atom_of_its_element": {"Sr 4d": 0.23, "Ge 4s": 0.027, "Ge 4p": 0.27, "Si 3p": 0.25}}, "structure": {"cell": {"a": 11.973, "b": 4.509, "c": 10.625, "beta": 114.36}, "sites": [["Sr", "4i", 0.1076, 0, 0.4088], ["Sr", "4i", 0.2803, 0, 0.8474], ["Ge", "4i", 0.0613, 0, 0.9293], ["Ge", "4i", 0.3956, 0, 0.3818], ["Si", "4i", 0.4707, 0, 0.1985]], "relaxed_in": "r²SCAN", "starting_structure": "a calculated one from the Alexandria database"}, "ground_state": {"method": "r²SCAN", "program": "our DFT code", "energy_above_hull_meV_per_atom": 55, "magnetic_order": "none"}, "notes_on_the_results": {"notes": ["Within 1.5 eV of the Fermi level the density of states, per eV and atom and averaged over about 0.1 eV, is highest (0.67) at −1.15 eV. Within 1.5 eV of the Fermi level it is lowest (0.18) at +0.35 eV."]}, "run_times": {"this_property": ["Our DFT code, r²SCAN single point with density of states, 2 runs (10 atoms, 9×9×9 k-mesh, 16×16×16 k-mesh for the density of states): 1.7 to 1.9 min each on 16 vCPUs (AMD EPYC).", "Of these, the runs added for the analysis of the shells (methods run: r²SCAN) used 30 vCPU-minutes.", "Of these, the runs added for the analysis of the Fermi level (methods run: r²SCAN) used 27 vCPU-minutes.", "A calculation may also rest on runs that weren't added for it."]}}